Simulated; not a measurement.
{"formula": "GeSi", "space_group": "F-43m", "property": "point defect", "of": {"defect": "As on Ge's site"}, "method": {"name": "DD-RSH-CAM supercell at one k-point, with the atoms held where r²SCAN left them after a search in PBEsol, and corrected for its size", "program": "VASP 6.6.1, with our DFT code for the band gap and the permittivities, and pydefect 0.10.1 for the correction", "known_error": "Seventeen donors' levels were 0.19 eV from measured ones on average, but the six deeper than 0.1 eV were 0.4 off and the worst 1.7."}, "notes": ["Charges from +1 to −1 were calculated, in a supercell of 54 atoms whose images lie 11.8 Å apart. There, at one mean-value k-point, away from Γ, VASP relaxed ten defect structures with PBEsol, and then, with r²SCAN, the best at each charge that the defect held. A relaxation stops, often at its first step in the second functional, once it is predicted to gain under 4 meV more in the first or 8 meV in the second, and that gain is counted. One that runs out of steps may have up to 50 meV left. The size correction (after Kumagai and Oba) uses a static permittivity of 13.0.", "Only the nearest neighbours are listed, so longer bonds may be left out."], "caution": "Some of these results are doubtful; see the notes after them.", "structure": {"cell": {"a": 5.545}, "sites": [["Ge", "4a", 0, 0, 0], ["Si", "4c", 0.25, 0.25, 0.25]], "relaxed_in": "r²SCAN", "starting_structure": "a calculated one from the Materials Project"}, "values": {"host_band_gap_eV": 1.01, "stable_charges": [1, 0], "further_charges_may_be_stable": true, "transition_levels": [{"charges": "+1/0", "above_valence_band_eV": null, "below_conduction_band_eV": null}]}, "ground_state": {"method": "r²SCAN", "program": "our DFT code", "energy_above_hull_meV_per_atom": 13, "magnetic_order": "none"}, "notes_on_the_results": {"notes": ["VASP then ran DD-RSH-CAM on two of the defect's structures and on the perfect cell, with the atoms held. Those are the states that were stable in r²SCAN or might become so, and the hybrid hasn't tested any other charge. The valence-band top is the perfect cell's highest level, moved by r²SCAN's step from its k-point to the true top, and the gap of 1.0 eV is DD-RSH-CAM's by our DFT code. DD-RSH-CAM's share of exact exchange falls from 100% at short range to 8% at long range, which is the inverse of the crystal's electronic permittivity, and is half way between at 0.4 Å.", "As the Fermi level rises through the gap, the defect's charge goes from +1 to 0. (+1/0) isn't settled: at a charge of 0, the search for a trapped electron found only one that has at most a quarter of its orbital on any one atom, and whose depth this method can't give. It isn't known whether the defect can turn negative.", "Counting from the valence-band top, the study from r²SCAN's energies, in HSE06's gap of 1.1 eV, has (+1/0) not settled.", "At a charge of +1, it has 4 Si at 2.44 Å, where Ge had 4 Si at 2.40 Å.", "At a charge of −1 the extra electrons spread widely from each of the search's usual starting structures that settled in PBEsol, whose conduction band lies too low. So four distorted starting structures were relaxed again at a k-point where that band lies 0.15 eV higher. None gave a settled structure with those electrons localised in the gap. A DX centre isn't ruled out.", "These further numbers aren't settled. By DD-RSH-CAM's own states, at +1 and 0, (+1/0) lies 0.13 eV inside the conduction band. The energy of an electron in a wide orbital depends on the cell. At its one k-point, the perfect crystal's lowest empty level lies 0.56 eV above the conduction-band bottom, and the electron gains up to 0.14 eV by exchange with itself.", "Another form of this crystal is 5 meV per atom lower, so this one may be unstable to a distortion that this supercell can't hold.", "The remaining notes are on the crystal's structure and ground state.", "At its size, the gap in r²SCAN is typically 20 to 40% too narrow, by our tests, and can be under half the real one."]}, "run_times": {"this_property": ["Our DFT code, r²SCAN DFPT permittivity and Born charges with their ground state (2 atoms, 7×7×7 k-mesh, 10×10×10 k-mesh for the density and further k-points of its own for the field's response): 20 s on 4 vCPUs (Intel Xeon Platinum 8488C).", "Our DFT code, RPA@r²SCAN dielectric matrix at one q-point with its ground state (2 atoms, 2×2×2 k-mesh, 383 empty bands, 150 eV screening cutoff): 2 s on 4 vCPUs (AMD EPYC).", "Our DFT code, DD-RSH-CAM single point (2 atoms, 7×7×7 k-mesh): 4 s on 16 vCPUs (AMD EPYC).", "Our DFT code, DD-RSH-CAM's screened stand-in single point with band energies (2 atoms, 7×7×7 k-mesh, bands at 2 k-points): 17 s on 16 vCPUs (AMD EPYC).", "Our DFT code, r²SCAN single point (2 atoms, 6×6×6 k-mesh): 2 s on 4 vCPUs (AMD EPYC 9R05).", "Our DFT code, HSE06 single point with band energies (2 atoms, 7×7×7 k-mesh, bands at 2 k-points): 6 s on 16 vCPUs (AMD EPYC).", "Our DFT code, r²SCAN single point with band energies (2 atoms, 432 k-points, bands at 4 k-points): 3 s on 4 vCPUs (Intel Xeon 6975P-C).", "Our DFT code, r²SCAN DFPT Γ-point phonons, permittivity and Born charges with their ground state (2 atoms, 7×7×7 k-mesh, 10×10×10 k-mesh for the density and further k-points of its own for the field's response): 12 s on 4 vCPUs (Intel Xeon 6975P-C).", "pydefect, finite-size charge corrections, 16 runs: 2 s each on 4 vCPUs, summing to 32 s.", "Its runs, timed or not, include those on the perfect crystal, and the semilocal search for the defect's structures."]}}